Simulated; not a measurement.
{"formula": "CaY4Se5", "space_group": "I4/m", "property": "orbital make-up of the electronic states", "method": {"name": "r²SCAN, with Löwdin's projections of the states", "program": "our DFT code", "known_error": "In our tests on 61 crystals, our DFT code and VASP agreed within 0.05 eV on a centre and 1 point on a share nine times in ten, but another choice of orbitals often changes a share by 10 to 60% of itself, and typically moves a centre by 0.1 eV, or by 0.3 for an early metal's d and 0.7 for a metal's p."}, "notes": ["Our DFT code projects the states on free atoms' orbitals, made orthogonal by Löwdin's method, and our own script averages over energy, so counts and shares are approximate.", "A shell's centre is the mean energy of the middle 80% of its filled states, over all its element's atoms, and its marks are the means around their 10% and 90% points. Its count includes its share of the bonds, so a formally empty shell has one too.", "Energies are from the Fermi level, and states are counted down to −17 eV. A shell may have gaps between its marks, so its centre is a mean and needn't be a level. Weight in a distant band can pull a mark far out, and the centre too.", "Densities of states are of both spins, and are converged to about 5%, except beside narrow peaks and in dips. Those at the Fermi level are averaged over about 0.1 eV, so beside a steep edge they take in its tail.", "The rest of the states lies in shells that aren't named, such as most elements' outer s, or in no orbital, as between the atoms. Most metals' empty p shells aren't projected on, so their neighbours' counts and shares take in part of that weight.", "The empty d shell of Ca is projected on for the shares, and not for the counts.", "The d shells of Ca and Y are wide enough to take in part of the neighbours' states, so their weight in the filled states and at the Fermi level can be too high.", "These states are calculated without spin–orbit coupling, which would split Se 4p."], "values": {"filled_shells": {"Y 4d": {"electrons_per_atom": 2.2, "centre_eV": null, "lower_mark_eV": null, "upper_mark_eV": -0.3}, "Se 4p": {"electrons_per_atom": 4.7, "centre_eV": -5.17, "lower_mark_eV": -6.3, "upper_mark_eV": -4.2}}, "states_at_the_fermi_level_per_eV_per_atom": 0.44, "mean_states_per_eV_per_atom_in_ranges_from_the_fermi_level": {"−1.5 to 0 eV": 0.25, "−0.3 to 0 eV": 0.38, "0 to 0.3 eV": 0.49, "0 to 1.5 eV": 0.66}, "shares_at_the_fermi_level_percent": {"Y 4d": 77, "Se 4p": 8, "Ca 3d": 7, "the rest": 8}, "states_at_the_fermi_level_per_eV_per_atom_of_its_element": {"Ca 3d": 0.3, "Y 4d": 0.84, "Se 4p": 0.072}}, "structure": {"cell": {"a": 9.146, "c": 5.774}, "sites": [["Ca", "2a", 0, 0, 0], ["Y", "8h", 0.1998, 0.3984, 0], ["Se", "2b", 0, 0, 0.5], ["Se", "8h", 0.0989, 0.6996, 0]], "relaxed_in": "r²SCAN", "starting_structure": "a calculated one from the Alexandria database"}, "ground_state": {"method": "r²SCAN", "program": "our DFT code", "energy_above_hull_meV_per_atom": 12, "magnetic_order": "none"}, "notes_on_the_results": {"notes": ["Part of Y 4d lies far down, among the s bands, which pull its lower mark down to −10.9 eV, and can pull its centre too, which comes out at −3.81 eV, so neither is given as a value.", "Within 1.5 eV of the Fermi level the density of states, per eV and atom and averaged over about 0.1 eV, is highest (0.96) at the upper end of that range. Within 1.5 eV of the Fermi level it is lowest (0.10) at the lower end of that range.", "The remaining notes are on the crystal's structure and ground state.", "Another structure of this formula, one built by analogy with a form of SmY₄Se₅, in space group R-3m, lies 9 meV per atom below the crystal."]}, "run_times": {"this_property": ["Our DFT code, r²SCAN single point with density of states, 2 runs (10 atoms, 7×7×7 k-mesh, 14×14×14 k-mesh for the density of states): 35 to 44 s each on 16 vCPUs (AMD EPYC).", "Of these, the runs added for the analysis of the shells (methods run: r²SCAN) used 9.3 vCPU-minutes.", "Of these, the runs added for the analysis of the Fermi level (methods run: r²SCAN) used 12 vCPU-minutes.", "A calculation may also rest on runs that weren't added for it."]}}